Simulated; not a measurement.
{"formula": "NdOCl", "space_group": "P4/nmm", "property": "point defect", "of": {"defect": "F on O's site"}, "method": {"name": "HSE06 supercell at one k-point, with the atoms held where r²SCAN left them after a search in PBEsol, and corrected for its size", "program": "VASP 6.6.1, with our DFT code for the band gap and the permittivities, and pydefect 0.10.1 for the correction"}, "notes": ["Charges from +1 to −3 were calculated, in a supercell of 48 atoms whose images lie 10.6 Å apart. There, at one mean-value k-point, away from Γ, VASP relaxed 22 defect structures with PBEsol, and then, with r²SCAN, the best at each charge that the defect held. A relaxation stops, often at its first step in the second functional, once it is predicted to gain under 4 meV more in the first or 8 meV in the second, and that gain is counted. One that runs out of steps may have up to 50 meV left. The size correction (after Kumagai and Oba) uses a static permittivity of 10.1 to 15.4 by axis.", "The remaining notes are on the crystal's structure and ground state.", "Nd is calculated as trivalent, with its 4f electrons held in the core, so their moment and levels are left out. Its PAW file is pslibrary's, regenerated with an added f projector that was set by agreement with VASP.", "The gap in r²SCAN is usually too narrow, but the 4f levels that are left out, above all Pr's and Tb's, can really lie inside a wide gap, and make the real one narrower still."], "caution": "Some of these results are doubtful; see the notes after them.", "values": {"host_band_gap_eV": 6.07, "stable_charges": null, "transition_levels": [{"charges": "+1/-1", "above_valence_band_eV": null, "below_conduction_band_eV": null}]}, "structure": {"origin_choice": 2, "cell": {"a": 4.051, "c": 6.805}, "sites": [["Nd", "2c", 0.25, 0.25, 0.1739], ["O", "2a", 0.75, 0.25, 0], ["Cl", "2c", 0.25, 0.25, 0.6284]], "relaxed_in": "r²SCAN", "starting_structure": "a measured one from the Crystallography Open Database"}, "ground_state": {"method": "r²SCAN", "program": "our DFT code", "energy_above_hull_meV_per_atom": 0, "magnetic_order_without_4f_moments": "none"}, "notes_on_the_results": {"notes": ["VASP then ran HSE06 on five of the defect's structures and on the perfect cell, with the atoms held. Those are the states that were stable in r²SCAN or might become so, and the hybrid hasn't tested any other charge. The valence-band top is the perfect cell's highest level, moved by r²SCAN's step from its k-point to the true top, and the gap of 6.1 eV is HSE06's by our DFT code. The 4f electrons of Nd are held in the core, so any band edge, level or trapping that they would bring is left out.", "As the Fermi level rises through the gap, the defect's charge seems to go from +1 to −1. (+1/−1) isn't settled: at a charge of 0, the study in r²SCAN, with self-interaction taken out, traps its electron, and the hybrid binds it less than that study does, and by under 0.6 eV if at all, on a structure from that study. Whatever that state's energy, the charges +1 and −1 cross 5.67 eV above the valence-band top and 0.40 eV below the conduction-band bottom, so the donor level is at least that deep. The charge of −1 may not be stable at all, since the state at a charge of 0 may lie lower.", "Counting from the valence-band top, the study from r²SCAN's energies, in the same gap, has (+1/0) at 5.62 eV; (0/−1) unsettled at 6.00 eV. That study's energy at a charge of 0 isn't plain r²SCAN's, whose self-interaction tends to spread a carrier. The trapped electron's energy is taken from its orbital, as calculated in the same structure without that carrier.", "At a charge of +1, it has 4 Nd at 2.47 Å and 4 O at 2.82 Å, where O had 4 Nd at 2.35 Å and 4 O at 2.86 Å. At a charge of −1, it has 2 Nd at 2.26 Å and 2 Cl at 2.57 to 2.71 Å, where O had 4 Nd at 2.35 Å (of which 2 Nd are now 3.91 to 4.16 Å away), and lies 2.2 Å off the site, and one Cl atom has moved 0.7 Å away from the defect's site.", "With self-interaction taken out, the study in r²SCAN traps an electron 0.45 eV from the conduction-band bottom, at a charge of 0. Methods can differ by half an eV or more on such a carrier, even on one structure.", "These further numbers aren't settled. A state at a charge of 0 isn't counted, since a carrier is bound less than in r²SCAN with its self-interaction taken out. If it is counted, then by HSE06's own states, at +1, 0, −1 and −2, the metastable (+1/0) lies 0.14 eV below the conduction-band bottom.", "At a charge of −1 it has moved so far that it is really an interstitial beside a vacancy. Only the nearest neighbours are listed, so longer bonds may be left out.", "HSE06 often makes so wide a gap too narrow, by a few tenths of an eV or, in the widest, by over 2 eV, so levels may lie further from one edge or both than is given, and one just inside the true gap may be missed."], "on_the_method": {"known_error": "Twenty donors' levels were 0.13 eV from measured ones on average, but the eight deeper than 0.1 eV were 0.3 off and the worst 1.2."}}, "run_times": {"this_property": ["Our DFT code, r²SCAN single point (6 atoms, 96 k-points): 6 s on 4 vCPUs (AMD EPYC).", "Our DFT code, HSE06 single point with band energies (6 atoms, 75 k-points, bands at 5 k-points): 35 s on 16 vCPUs (AMD EPYC).", "Our DFT code, r²SCAN single point with band energies (6 atoms, 245 k-points, bands at 4 k-points): 8 s on 4 vCPUs (AMD EPYC).", "Our DFT code, r²SCAN DFPT Γ-point phonons, permittivity and Born charges with their ground state (6 atoms, 96 k-points, 384-point k-mesh for the field's response in a reduced basis, 864-point k-mesh for the sum of the electric susceptibility): 1.7 min on 4 vCPUs (Intel Xeon 6975P-C).", "pydefect, finite-size charge corrections, 29 runs: 2 to 3 s each on 4 vCPUs, summing to 60 s.", "Its runs, timed or not, include those on the perfect crystal, and the semilocal search for the defect's structures."]}}